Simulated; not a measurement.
{"material": "amorphous Al₆₃Mg₂₁Zr₁₆ oxide", "nominal_atomic_percent": {"Al": 25.45, "Mg": 8.48, "O": 59.6, "Zr": 6.46}, "how_its_cells_were_made": "The learned potential PET-MAD-S 1.6 cooled 6 melts of about 102 atoms (starting temperature 3000 to 3700 K) at 67 to 81 K/ps, with its pressure corrected to DFT's, to 45% of their starting temperature, and then to 300 K in a few ps. VASP, in r²SCAN+rVV10 without spin, then relaxed each glass's atoms and volume at 0 K. Springs kept the hot anions from pairing. So fast a quench leaves more disorder than a real glass has, and the composition may really crystallise or unmix.", "cell": "Number 3 of 6. One cell's values scatter about the glass's.", "atoms_in_the_cell": {"Al": 26, "Mg": 9, "O": 62, "Zr": 7}, "structure": {"method": "A learned potential's quench, last relaxed in r²SCAN+rVV10 by our DFT code.", "cubic_cell_side_angstrom": 10.335, "positions_angstrom": {"Al": [[7.69, 8.76, 6.04], [0.84, 1.67, 1.32], [5.83, 2.72, 9.45], [8.9, 1.21, 7.15], [9.21, 5.07, 9.34], [0.35, 9.47, 5.74], [3.11, 8.61, 5.48], [4.97, 4.41, 1.44], [3.16, 5.86, 8.58], [8.57, 4.74, 1.74], [0.59, 6.82, 6.71], [6.14, 5.66, 9.1], [3.9, 0.61, 0.51], [3.92, 9.83, 8.15], [1.49, 1.54, 5.77], [1.77, 3.87, 0.09], [9.02, 1.52, 2.89], [1.87, 3.89, 7.11], [9.62, 9.33, 0.83], [0.15, 6.56, 0.89], [1.18, 1.03, 8.75], [7.48, 3.54, 7.21], [8.28, 6.1, 6.49], [2.72, 5.68, 2.22], [6.16, 0.87, 6.21], [8.99, 2.08, 9.79]], "Mg": [[3.07, 5.68, 5.42], [1.9, 8.74, 0.11], [3.89, 3.07, 4.53], [6.86, 10.03, 9.18], [7.59, 7.5, 1.21], [9.21, 8.1, 8.66], [3.97, 2.53, 7.72], [6.86, 1.63, 1.43], [5.42, 7.33, 6.7]], "O": [[4.83, 5.95, 7.97], [9.78, 0.63, 8.74], [4.33, 1.93, 9.72], [8.12, 9.08, 10.27], [0.21, 8.48, 7.23], [5.28, 4.56, 4.3], [7.65, 4.55, 5.77], [0.96, 3.45, 1.74], [2.67, 4.12, 8.82], [9.77, 6.24, 5.39], [5.88, 3.08, 7.77], [9.13, 8.81, 5.06], [4.74, 0.74, 7.25], [7.58, 7.65, 7.46], [5.72, 4.33, 10.2], [4.31, 7.11, 5.0], [5.3, 0.55, 1.65], [9.12, 1.25, 1.14], [6.28, 9.6, 5.34], [9.25, 8.15, 2.16], [7.2, 5.6, 2.49], [1.58, 6.98, 1.95], [6.04, 8.25, 2.48], [0.64, 5.22, 10.09], [6.19, 7.01, 10.2], [7.57, 2.05, 6.0], [3.16, 7.1, 9.87], [1.98, 5.79, 7.19], [7.58, 5.04, 8.32], [7.15, 1.61, 9.83], [2.49, 1.8, 4.32], [7.59, 10.29, 7.3], [1.69, 7.43, 5.26], [9.98, 5.52, 2.64], [0.8, 3.41, 5.69], [0.16, 8.03, 10.17], [7.45, 0.96, 3.25], [3.41, 3.82, 6.25], [10.15, 0.85, 5.98], [4.96, 9.52, 9.61], [9.69, 6.05, 7.86], [5.95, 3.18, 2.23], [0.86, 2.31, 9.94], [3.32, 9.32, 1.36], [5.41, 1.74, 4.71], [2.47, 10.23, 9.16], [2.33, 4.88, 3.75], [0.83, 9.28, 3.82], [1.92, 2.02, 7.47], [2.65, 1.45, 1.53], [3.87, 8.46, 7.1], [0.81, 10.17, 1.18], [8.7, 3.3, 3.12], [2.05, 10.08, 5.92], [3.2, 4.38, 1.09], [0.36, 1.55, 3.21], [7.06, 7.07, 5.27], [4.47, 6.14, 2.08], [3.8, 9.54, 4.04], [8.74, 3.71, 0.22], [8.76, 6.13, 0.42], [8.88, 2.81, 8.06]], "Zr": [[5.88, 6.46, 3.77], [4.64, 7.91, 0.69], [0.56, 3.8, 3.66], [5.67, 10.08, 3.43], [10.29, 7.45, 3.77], [6.83, 3.23, 4.23], [2.24, 0.12, 3.07]]}}, "density": {"method": "The volume that VASP's r²SCAN+rVV10 gave after the learned potential's quench.", "known_error": "It was 4% from the measured density (root mean square) in 45 oxide glasses and dense films.", "g_per_cm3": 3.84}, "thermal_conductivity": {"method": "Calculated by the harmonic theory of Allen and Feldman, in r²SCAN+rVV10 without spin, by our plane-wave PAW DFT code. That relaxed the cell's atoms again at its volume, to 0.003 eV/Å, and found its force constants by perturbation theory, at 500 eV and Γ. They were interpolated to 4×4×4 wavevectors, with the long-ranged forces of the Born charges. A mode's diffusivity sums its couplings to the others by the heat flux, and we gave that sum's delta function a Gaussian's standard deviation of 1.4 meV, which is four spacings of the lower half of the modes. The modes have Bose–Einstein statistics, and the structure is frozen at every temperature. Anharmonicity, the long free paths of sound waves, any electrons' heat and a film's interfaces are left out.", "known_error": "It usually reads low, and it failed its check on films. For about 55 bulk oxide glasses at room temperature, it gave a median 0.8 of the measured value, and 0.65 to 1.1 for eight in ten. About a quarter of those were measured as diffusivities, which we multiplied by our own heat capacities. For 19 oxide and nitride films the median was 0.8 too, but that range was 0.5 to 1.6, and it predicted the changes between one laboratory's films no better than assuming none. In–Zn and In–Ga–Zn oxides read 0.45 to 0.75, and no oxide of Hf or Zr could be checked. Other temperatures are nearly unchecked, and the cold values can be much lower still, as Si₃N₄'s was at 100 K.", "at_300_k_w_per_m_k": 1.38, "along_x_y_and_z_at_300_k_w_per_m_k": [1.41, 1.4, 1.31], "by_temperature_w_per_m_k": {"100 K": 0.541, "150 K": 0.847, "200 K": 1.08, "250 K": 1.25, "300 K": 1.38, "400 K": 1.53, "500 K": 1.62, "600 K": 1.68}}, "dielectric_response": {"method": "Perturbation theory in r²SCAN+rVV10 by our DFT code, on a shifted 2×2×2 mesh, with the ions' part from the harmonic modes at Γ. One soft mode can dominate that part in a cell.", "known_error": "These weren't themselves checked against measurements. In 356 oxide cells both constants were a median 2% above those of a method in VASP, whose static constant erred by about 25% against measured oxides. That one was 1.6 to 1.8 times too high for five of nine films with much La or Zr, and only 0.4 to 0.6 of the four highest measured constants, those of Nb₂O₅, SrTa₂O₆, LaLuO₃ and a bismuth borate.", "electronic_dielectric_constant": 3.31, "static_dielectric_constant": 13.5, "mean_born_charges_e": {"Al": 2.87, "Mg": 2.08, "O": -2.04, "Zr": 4.71}}, "run_times": ["r²SCAN+rVV10 relaxation, perturbation theory with a field and Allen–Feldman sums in our DFT code (104 atoms): 429 s on 16 vCPUs (AMD EPYC)."]}